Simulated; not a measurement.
{"formula": "CaHfO3", "space_group": "Pnma", "property": "spin–orbit splittings at the band edges", "method": {"name": "r²SCAN with spin–orbit coupling", "program": "dft", "known_error": "In our tests on 11 semiconductors with no atom heavier than tellurium, r²SCAN's split-off energies were typically 5% under the measured ones (in Carrier and Wei, arXiv:cond-mat/0403409), while its gaps are usually too narrow, and its spin splittings have had only one test against measurement (Sakano et al., arXiv:1205.3005)."}, "notes": ["The bands, and so the gap, were made self-consistent with spin–orbit coupling, with no atom moved.", "The crystal has an inversion, which with time reversal keeps every level twofold, so no band's spins are split.", "The remaining notes are on the crystal's structure and ground state.", "The gap in r²SCAN is typically 20 to 30% too narrow, by our tests."], "caution": "Some of these results are doubtful; see the notes after them.", "values": {"r²SCAN_gap_without_the_coupling_eV": 5.04, "r²SCAN_gap_with_the_coupling_eV": 4.98, "valence_top_at": "Γ", "conduction_bottom_at": "Γ", "valence_spin_splitting_meV": 0, "valence_spin_splitting_coefficient_α_eV_Å": 0, "conduction_split_off_energy_eV": 0.24, "conduction_spin_splitting_meV": 0, "conduction_spin_splitting_coefficient_α_eV_Å": 0}, "structure": {"cell": {"a": 5.734, "b": 7.969, "c": 5.556}, "sites": [["Ca", "4c", 0.0501, 0.25, 0.4873], ["Hf", "4a", 0, 0, 0], ["O", "4c", 0.4618, 0.25, 0.6038], ["O", "8d", 0.2011, 0.5548, 0.6985]], "relaxed_in": "r²SCAN", "starting_structure": "a calculated one from the Materials Project"}, "ground_state": {"method": "r²SCAN", "program": "dft", "energy_above_hull_meV_per_atom": 0, "magnetic_order": "none"}, "notes_on_the_results": {"notes": ["Without the coupling, the valence edge at Γ has three levels within 107 meV. With it, the second pair of levels there lies 50 meV lower than the first, and the third 159 meV lower. The closest fit to one threefold level has a split-off energy of 107 meV. That doesn't count as a value, since without the coupling another level lies only 115 meV beyond them, and may be among those pairs.", "Without the coupling, the conduction edge at Γ has three levels within 169 meV. With it, the second pair of levels there lies 97 meV higher than the first, and the third 316 meV higher. That fits one threefold level which the crystal field has split, with a split-off energy of 241 meV, though the levels' orbitals weren't examined."]}, "run_times": {"this_property": ["r²SCAN+SOC single point with band energies (20 atoms, 36 k-points, with a search for the band edges): 4.0 min on 16 vCPUs (AMD EPYC)."]}}